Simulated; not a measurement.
{"guest": "F", "face": "Pt(111)", "about": "F in place of Pt, from the face inwards. That bears on whether it gathers at the face of a growing film of Pt, or is buried in it.", "method": "Plane-wave PAW DFT in VASP 6.6.1, with its usual datasets at 450 eV. rev-vdW-DF2 made the structures, from the proposals of the learned potential PET-MAD. RPBE, BEEF-vdW and r²SCAN+rVV10 are single points on those, with all lengths scaled to each one's own lattice. The face is an ideal one, in a small cell with no other defect, and energies are electronic unless they say otherwise. The slab is Pt42, 11.4 Å thick with its lowest 14 atoms held, in a cell of 0.47 nm² by 24.9 Å. Its k-mesh is 3×3 for structures and 5×5 for energies, which are extrapolated from a Gaussian smearing of 0.2 eV, and have a dipole correction. The slab's runs have no spin, and each state was tested for a magnet from one start in rev-vdW-DF2. Against rev-vdW-DF2's, lengths are +1.0% in RPBE, +1.1% in BEEF-vdW, -0.4% in r²SCAN+rVV10. The guest is counted from HF less ½ H2, in the gas, and the atom that it replaces from solid Pt.", "search": "One Pt atom was replaced in each of 3 of its planes. At each site, PET-MAD relaxed 32 starts up to 1.5 Å off the site, and DFT the lowest one or two that stayed within 2.4 Å of it and left the other atoms on theirs. Any structure in which whole planes of the film had slid was set aside, even if lower, since these values are for the unfaulted film. The guest may be lower between the atoms, on top of the face, or where a neighbour has filled the site, none of which is sought here, and nor is any barrier.", "known_errors": ["Our check against measurements, mostly quoted ones, had only lone atoms in pure metals, with no halogen and only two on a lattice site. It added the interstitials' zero-point energies. For the deepest H's energy against the enthalpy of solution in the bulk, in 14 cases (H), rev-vdW-DF2 was off by a mean 0.11 eV (24% of their mean size), and by 21% in the changes between them, which met our mark. The first figure is 42% in RPBE, 52% in BEEF-vdW and 23% in r²SCAN+rVV10. For the face's state against the deepest, beside the enthalpy of segregation, in 15 cases (C, S, Si and H), rev-vdW-DF2 was off by a mean 0.29 eV (23% of their mean size), and by 56% in the changes between them, which missed our mark. The first figure is 25% in RPBE, 25% in BEEF-vdW and 30% in r²SCAN+rVV10. Those on a lattice site were off by 0.70 eV (50%) and 0.75 eV (79%), against measurements that we had marked beforehand as weak.", "In random samples, the differences between a case's states and tops moved by a mean 0.01 eV (1% of their mean size) and at most 0.10 eV, in 174 cases, with two more k-points each way in rev-vdW-DF2. Lone atoms' formation energies then moved by a mean 0.01 eV (1% of their mean size) and at most 0.14 eV, in 171 cases. The Bader charges' grid wasn't tested.", "Our DFT code, a second code with its own datasets, differed on the energies between states and tops by a mean 0.02 eV (1% of their mean size) and at most 0.14 eV, in 122 cases, and in r²SCAN+rVV10 by a mean 0.02 eV (1% of their mean size) and at most 0.15 eV, in 122 cases. It didn't repeat the formation energies.", "On lattice sites, a larger slab moved those differences in rev-vdW-DF2 by a mean 0.11 eV (13% of their mean size) and at most 0.53 eV, in 18 cases, and the formation energies by a mean 0.09 eV (5% of their mean size) and at most 0.59 eV, in 20 cases.", "Between the atoms, a larger slab moved those differences in rev-vdW-DF2 by a mean 0.08 eV (4% of their mean size) and at most 0.37 eV, in 9 cases, and the formation energies by a mean 0.05 eV (4% of their mean size) and at most 0.20 eV, in 9 cases.", "With three times the starts, on the same potential, 1 of 119 states and 1 of 15 tops were new or over 0.05 eV lower."], "sites": [{"site_under_the_outermost_atoms_Å": 0.0, "the_guest_lies": "beside or over the vacancy, rather than in it", "formation_energy_eV": {"rev-vdW-DF2": 1.5, "RPBE": 1.59, "BEEF-vdW": 1.38, "r²SCAN+rVV10": 1.4, "range": "0.21 eV, 14% of their mean size", "signs": "agree"}, "energy_over_that_at_4.6_Å_eV": {"rev-vdW-DF2": -1.46, "RPBE": -1.66, "BEEF-vdW": -1.52, "r²SCAN+rVV10": -1.46, "range": "0.20 eV, 13% of their mean size", "signs": "agree"}, "in_rev-vdW-DF2": {"move_off_the_site_Å": 2.29, "height_over_the_clean_face's_outermost_atoms_Å": 1.37, "nearest_neighbours_Å": {"Pt": [2.14, 2.16]}, "bader_charge_e": -0.55, "largest_move_of_a_film_atom_Å": 0.12, "it_and_its_neighbours_Å": "F 0.00 0.00 1.37; Pt 1.20 1.07 -0.04; Pt -1.62 0.13 -0.06"}}, {"site_under_the_outermost_atoms_Å": 2.3, "the_guest_lies": "in the site", "formation_energy_eV": {"rev-vdW-DF2": 2.81, "RPBE": 3.1, "BEEF-vdW": 2.76, "r²SCAN+rVV10": 2.7, "range": "0.40 eV, 14% of their mean size", "signs": "agree"}, "energy_over_that_at_4.6_Å_eV": {"rev-vdW-DF2": -0.15, "RPBE": -0.15, "BEEF-vdW": -0.14, "r²SCAN+rVV10": -0.16, "range": "0.02 eV, 13% of their mean size", "signs": "agree"}, "in_rev-vdW-DF2": {"move_off_the_site_Å": 0.15, "height_over_the_clean_face's_outermost_atoms_Å": -2.45, "nearest_neighbours_Å": {"Pt": [2.66, 2.66, 2.66, 2.76, 2.76, 2.77, 2.77, 2.77, 2.77, 2.84, 2.84, 2.84]}, "bader_charge_e": -0.64, "largest_move_of_a_film_atom_Å": 0.11, "it_and_its_neighbours_Å": "F 0.00 0.00 -2.45; Pt 0.51 -1.51 -4.58; Pt 1.05 1.21 -4.58; Pt -1.57 0.31 -4.58; Pt 2.61 0.89 -2.34; Pt -0.54 -2.71 -2.34; Pt -2.08 1.82 -2.34; Pt 2.07 -1.83 -2.35; Pt 0.55 2.71 -2.35; Pt -2.63 -0.88 -2.35; Pt -0.51 1.51 -0.11; Pt -1.05 -1.20 -0.11; Pt 1.57 -0.31 -0.11"}}, {"site_under_the_outermost_atoms_Å": 4.6, "the_guest_lies": "in the site", "formation_energy_eV": {"rev-vdW-DF2": 2.96, "RPBE": 3.25, "BEEF-vdW": 2.9, "r²SCAN+rVV10": 2.86, "range": "0.39 eV, 13% of their mean size", "signs": "agree"}, "in_rev-vdW-DF2": {"move_off_the_site_Å": 0.13, "height_over_the_clean_face's_outermost_atoms_Å": -4.71, "nearest_neighbours_Å": {"Pt": [2.67, 2.67, 2.67, 2.76, 2.76, 2.76, 2.77, 2.77, 2.77, 2.81, 2.81, 2.81]}, "bader_charge_e": -0.64, "largest_move_of_a_film_atom_Å": 0.09, "it_and_its_neighbours_Å": "F 0.00 0.00 -4.71; Pt 0.52 -1.51 -6.85; Pt -1.57 0.31 -6.85; Pt 1.05 1.21 -6.85; Pt -0.53 -2.71 -4.60; Pt 2.61 0.89 -4.60; Pt -2.08 1.82 -4.60; Pt 2.08 -1.83 -4.61; Pt -2.62 -0.89 -4.61; Pt 0.54 2.71 -4.61; Pt -0.51 1.50 -2.39; Pt -1.04 -1.20 -2.39; Pt 1.56 -0.31 -2.39"}}], "run_times": ["rev-vdW-DF2 single points on a crystal at several volumes in VASP (1 atoms): 353 s on 16 vCPUs (Intel Xeon).", "RPBE single points on a crystal at several volumes in VASP (1 atoms): 21 s on 16 vCPUs (AMD EPYC).", "BEEF-vdW single points on a crystal at several volumes in VASP (1 atoms): 467 s on 16 vCPUs (AMD EPYC).", "r²SCAN+rVV10 single points on a crystal at several volumes in VASP (1 atoms): 132 s on 16 vCPUs (AMD EPYC).", "a search with the learned potential PET-MAD, 4 runs (42 atoms): 35 to 56 s each on 16 vCPUs (AMD EPYC).", "rev-vdW-DF2 relaxation of a slab in VASP, with the learned potential PET-MAD choosing the steps, 8 runs (42 atoms): 363 to 1,006 s each on 16 vCPUs (AMD EPYC).", "rev-vdW-DF2 single point on a slab in VASP, with Bader's charges by critic2, 4 runs (42 atoms): 260 to 529 s each on 16 vCPUs (AMD EPYC, Intel Xeon).", "RPBE, BEEF-vdW and r²SCAN+rVV10 single points on a slab in VASP, 4 runs (42 atoms): 1,952 to 3,568 s each on 16 vCPUs (AMD EPYC, Intel Xeon).", "rev-vdW-DF2 test for spin in VASP, 4 runs (42 atoms): 726 to 1,334 s each on 16 vCPUs (AMD EPYC, Intel Xeon).", "rev-vdW-DF2 relaxation of a molecule, and its single points in four functionals, in VASP, 2 runs (2 atoms): 132 to 278 s each on 16 vCPUs (AMD EPYC, Intel Xeon)."]}